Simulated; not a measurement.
{"formula": "ZnSnAsP", "space_group": "Cc", "property": "phonon spectrum", "method": {"name": "harmonic phonons by finite displacements in r²SCAN", "program": "The DFT code for the forces and phonopy 4.13 for the dynamical matrices, with our own scripts for the force constants, their interpolation and the sums", "known_error": "In our tests of r²SCAN on insulators without moments, the highest optical frequency at Γ, without any longitudinal shift, was typically 1.3% from the measured one (91 crystals) and the entropy at 298 K 1.2% (62), with nine in ten within about 6 and 4%, but one soft polar mode was 30% too low. Those tests had phonopy's usual interpolation, and not this one, which hasn't been tested against measurement. It's least sure for the softest sound waves, which it can make too stiff or too soft, and so for the displacements, above all in layers, chains or molecules."}, "notes": ["The force constants are from frozen waves at 6 distinct wavevectors, on a superlattice that is at least 11 Å across.", "The LO–TO splitting is from Born charges and ε∞ found by perturbation theory with r²SCAN.", "The optical frequencies at Γ are without the shift of the longitudinal modes.", "The sums over the modes are given whether or not the crystal survives to each temperature, and leave out anharmonicity and thermal expansion.", "An instability between the calculated wavevectors could be missed, as could a weak one to a uniform strain.", "The Debye temperature is that of a Debye spectrum with the same mean frequency, and can lie far from the usual one, which rests on the sound waves.", "Wavevectors q are in the reciprocal axes of the conventional cell. After ≡ comes the shortest equivalent one.", "The values leave out spin–orbit coupling."], "structure": {"cell": {"a": 8.142, "b": 8.142, "c": 7.057, "beta": 125.21}, "sites": [["Zn", "4a", 0, 0.1351, 0], ["Sn", "4a", 0.0123, 0.3784, 0.5003], ["As", "4a", 0.1202, 0.1117, 0.7502], ["P", "4a", 0.1429, 0.3656, 0.2503]], "relaxed_in": "r²SCAN", "starting_structure": "a calculated one from the Open Quantum Materials Database"}, "values": {"has_imaginary_modes": false, "highest_frequency_cm-1": 344, "optical_frequencies_at_gamma_cm-1": [74, 74, 94, 97, 103, 105, 169, 169, 197, 207, 209, 217, 224, 232, 232, 304, 309, 320, 328, 334, 334], "highest_longitudinal_frequency_at_gamma_cm-1": 344, "frequencies_at_zone_boundary_cm-1": {"q = (1, 0, 0) ≡ (0, 1, 0)": [56, 58, 58, 59, 70, 72, 96, 99, 146, 150, 180, 180, 212, 218, 221, 223, 231, 234, 305, 316, 323, 324, 334, 337], "q = (1, 0, 1/2)": [57, 57, 59, 59, 71, 71, 98, 98, 148, 148, 180, 180, 215, 215, 223, 223, 231, 231, 312, 312, 322, 322, 335, 335], "q = (1/2, 1/2, 1/2)": [61, 72, 75, 81, 83, 84, 103, 108, 120, 140, 160, 169, 211, 213, 218, 225, 230, 236, 307, 315, 326, 331, 336, 337], "q = (0, 0, 1/2)": [63, 63, 66, 66, 74, 74, 81, 81, 126, 126, 190, 190, 219, 219, 225, 225, 232, 232, 317, 317, 321, 321, 335, 335], "q = (1/2, 1/2, 0)": [64, 68, 77, 78, 81, 87, 103, 106, 127, 137, 162, 166, 209, 214, 223, 228, 229, 231, 309, 316, 323, 332, 335, 337]}, "dispersion_cm-1": {"(ζ, 0, 0)": {"ζ = 0": [0, 0, 0, 74, 74, 94, 97, 103, 105, 169, 169, 197, 207, 210, 217, 224, 232, 238, 304, 311, 328, 329, 334, 339], "ζ = 1/4*": [30, 31, 60, 74, 81, 88, 91, 102, 102, 169, 171, 184, 210, 212, 218, 225, 231, 236, 307, 311, 328, 329, 333, 338], "ζ = 1/2*": [49, 51, 70, 73, 75, 94, 95, 99, 120, 164, 167, 168, 212, 216, 220, 228, 231, 232, 310, 312, 327, 328, 332, 336], "ζ = 3/4*": [57, 58, 64, 68, 74, 82, 91, 92, 154, 155, 164, 173, 212, 218, 221, 226, 231, 232, 307, 316, 325, 325, 333, 336], "ζ = 1": [56, 58, 58, 59, 70, 72, 96, 99, 146, 150, 180, 180, 212, 218, 221, 223, 231, 234, 305, 316, 323, 324, 334, 337]}, "(0, ζ, 0)": {"ζ = 0": [0, 0, 0, 74, 74, 94, 97, 103, 105, 169, 169, 197, 209, 209, 217, 224, 232, 236, 309, 312, 320, 328, 334, 342], "ζ = 1/4*": [23, 31, 47, 75, 80, 90, 92, 104, 106, 167, 168, 191, 210, 211, 216, 223, 232, 236, 308, 314, 319, 328, 335, 342], "ζ = 1/2*": [43, 58, 72, 74, 80, 85, 93, 100, 105, 168, 169, 181, 209, 214, 217, 223, 231, 235, 307, 317, 319, 328, 335, 340], "ζ = 3/4*": [55, 62, 65, 72, 73, 76, 84, 106, 124, 165, 176, 177, 209, 218, 219, 223, 231, 235, 305, 317, 321, 327, 334, 337], "ζ = 1": [56, 58, 58, 59, 70, 72, 96, 99, 146, 150, 180, 180, 212, 218, 221, 223, 231, 234, 305, 316, 323, 324, 334, 337]}, "(0, 0, ζ)": {"ζ = 0": [0, 0, 0, 74, 74, 94, 97, 103, 105, 169, 169, 197, 207, 209, 217, 229, 232, 235, 304, 309, 328, 331, 334, 341], "ζ = 1/8*": [21, 21, 33, 74, 74, 92, 95, 99, 101, 173, 173, 189, 209, 210, 220, 228, 232, 235, 305, 310, 329, 330, 333, 340], "ζ = 1/4*": [39, 39, 64, 73, 73, 87, 87, 91, 92, 172, 181, 181, 212, 214, 225, 226, 231, 234, 308, 312, 327, 328, 332, 339], "ζ = 3/8*": [54, 54, 69, 70, 77, 78, 82, 85, 100, 151, 187, 187, 216, 219, 224, 227, 230, 233, 312, 316, 323, 325, 333, 337], "ζ = 1/2": [63, 63, 66, 66, 74, 74, 81, 81, 126, 126, 190, 190, 219, 219, 225, 225, 232, 232, 317, 317, 321, 321, 335, 335]}}, "density_of_states": {"bin_width_cm-1": 20, "percent_of_modes": [0, 1, 4, 15, 11, 4, 2, 4, 9, 1, 10, 15, 0, 0, 0, 8, 16, 0]}, "mean_frequency_cm-1": 188, "mean_frequency_by_element_cm-1": {"Zn": 147, "Sn": 137, "As": 176, "P": 292}, "debye_temperature_of_the_mean_frequency_K": 361, "widest_gap_cm-1": 66, "branch_groups": [{"branches": 12, "range_cm-1": [0, 197], "kinetic_energy_percent": {"Zn": 38, "Sn": 37, "As": 17}}, {"branches": 6, "range_cm-1": [207, 238], "kinetic_energy_percent": {"As": 64, "Sn": 18, "Zn": 16}}, {"branches": 6, "range_cm-1": [304, 344], "kinetic_energy_percent": {"P": 85}}], "zero_point_energy_meV_per_atom": 35.0, "vibrational_free_energy_meV_per_atom": {"50 K": 34, "100 K": 30, "200 K": 12, "298 K": -17, "600 K": -148, "1000 K": -380}, "vibrational_entropy_J_per_K_mol_atoms": {"50 K": 3.9, "100 K": 11.3, "200 K": 23.7, "298 K": 32.6, "600 K": 49.2, "1000 K": 61.8}, "isochoric_heat_capacity_J_per_K_mol_atoms": {"50 K": 7.1, "100 K": 14.4, "200 K": 20.9, "298 K": 23.0, "600 K": 24.4, "1000 K": 24.8}, "isochoric_specific_heat_at_298_K_J_per_g_K": 0.317, "mean_on_site_force_constant_N_per_m": {"Zn": 103, "Sn": 177, "As": 158, "P": 167}, "rms_displacement_along_one_axis_at_298_K_Å": {"Zn": 0.105, "Sn": 0.09, "As": 0.09, "P": 0.09}, "rms_displacement_along_one_axis_at_0_K_Å": {"Zn": 0.047, "Sn": 0.038, "As": 0.041, "P": 0.049}, "rms_displacement_by_axis_at_298_K_Å": {"Zn": {"a": 0.105, "b": 0.105, "c": 0.106}, "Sn": {"a": 0.091, "b": 0.091, "c": 0.089}, "As": {"a": 0.09, "b": 0.09, "c": 0.091}, "P": {"a": 0.09, "b": 0.09, "c": 0.089}}}, "ground_state": {"method": "r²SCAN", "program": "dft", "energy_above_hull_meV_per_atom": 2, "magnetic_order": "none"}, "notes_on_the_results": {"notes": ["For the interpolation, each force constant, apart from the dipoles' part, which is summed by Ewald's method, is shared among its pair's periodic images, with weights that fall as the seventh power of their distance, and the shares are then adjusted to meet Born and Huang's conditions of rotational invariance and zero stress. That leaves the modes at the superlattice's own wavevectors as they were calculated.", "The zone's boundary is listed only where a wave doubles the cell. The softest mode there has 51% of its kinetic energy on Sn, 32% on As and 13% on Zn.", "The dispersion's lines are in the reciprocal axes of the conventional cell, and run from Γ up to the wave that doubles the primitive cell. A point with * is interpolated, which is least sure for the lowest branches, and can make a real mode imaginary, or an imaginary one real. At ζ = 0 the longitudinal modes have their shift for that direction.", "The remaining notes are on the crystal's structure and ground state.", "At its size, the gap in r²SCAN is typically 20 to 40% too narrow, by our tests, and can be under half the real one."]}, "run_times": {"this_property": ["r²SCAN single point (8 atoms, 288 k-points): 49 s on 4 vCPUs (AMD EPYC).", "r²SCAN single point, 110 runs: from 12 s (8 atoms, 288 k-points) to 47 s (16 atoms, 144 k-points) on 16 vCPUs (AMD EPYC), summing to 48 min.", "r²SCAN DFPT permittivity and Born charges with their ground state (8 atoms, 200 k-points, further k-points of its own for the field's response): 3.0 min on 16 vCPUs (AMD EPYC).", "phonopy, phonon spectrum and thermal properties from given force constants (8 atoms): 3 s on 4 vCPUs (AMD EPYC).", "phonopy, phonon spectrum and thermal properties from given force constants (8 atoms): 7 s on 1 vCPU (Intel Xeon).", "phonopy, phonon density of states from given force constants (8 atoms): 2 s on 1 vCPU (Intel Xeon).", "phonopy, phonon dispersion from given force constants (8 atoms): 1 s on 1 vCPU (Intel Xeon).", "Together these used 14 vCPU-hours."]}}